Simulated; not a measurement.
{"formula": "NaMnInCl6", "space_group": "P4_2nm", "property": "magnetic ground state among collinear orders", "method": {"name": "r²SCAN+U+rVV10 (U = 1.7 eV on Mn)", "program": "dft", "known_error": "On oxides and halides with a U in our tests, it told rightly whether a magnet has a net moment or is an antiferromagnet in 158 of 184, missed measured ordered moments by 0.3 μB on average, and gave an order to 10 of 11 that really have none. Its competing phases and elements may have used any of our builds. Put on one zero, their energies agreed within 0.13 meV per atom in nine of ten, but about one magnetic run in fifty ended in another state."}, "notes": ["The moments are spins alone, and a site's is that within a sphere whose radius is about 0.4 of its atom's shortest bond.", "In our tests on five chlorides and bromides, the gap in r²SCAN with a U was up to 1.5 eV too narrow."], "caution": "Some of these results are doubtful; see the notes after them.", "values": {"magnetic_order": "antiferromagnetic", "kind_of_order_is_decided_in_this_method": true, "net_moment_μB_per_formula_unit": 0.0, "site_moments_μB": {"Mn": [4.5, -4.5]}, "list_of_orders": [{"order": "the ground state's order (spins opposed in half of the Mn–Mn pairs at 6.12 Å and half at 7.22 Å)", "energy_meV_per_magnetic_atom": -1.9}, {"order": "spins opposed in all of the Mn–Mn pairs at 6.12 Å and half at 7.22 Å", "energy_meV_per_magnetic_atom": -1.6}, {"order": "spins opposed in none of the Mn–Mn pairs at 6.12 Å and all at 7.22 Å", "energy_meV_per_magnetic_atom": -0.8}, {"order": "spins opposed in none of the Mn–Mn pairs at 6.12 Å and half at 7.22 Å", "energy_meV_per_magnetic_atom": -0.4}, {"order": "parallel spins", "energy_meV_per_magnetic_atom": 0}]}, "structure": {"cell": {"a": 6.12, "c": 11.55}, "sites": [["Na", "2a", 0, 0, 0], ["Mn", "2a", 0, 0, 0.3315], ["In", "2a", 0, 0, 0.6669], ["Cl", "4c", 0.1884, 0.1884, 0.4996], ["Cl", "4c", 0.2059, 0.2059, 0.1747], ["Cl", "4c", 0.2039, 0.2039, 0.8233]], "relaxed_in": "r²SCAN+U+rVV10 (U = 1.7 eV on Mn)", "starting_structure": "a calculated one from the Alexandria database"}, "ground_state": {"method": "r²SCAN+U+rVV10", "program": "dft", "energy_above_hull_meV_per_atom": 25}, "notes_on_the_results": {"notes": ["By their coarse meshes of k-points, the list's energies can be several meV off.", "Spins are opposed in half of the Mn–Mn pairs at 6.12 Å and in half at 7.22 Å. The spins form (100) layers 3.1 Å apart, two up and two down. With its spins parallel, the net moment is 5.00 μB per formula unit, which counts the spin outside the spheres too.", "This is the lowest state found from seven collinear starts. The list's distances and energies, per Mn, are from rougher runs with fewer k-points, on the structure relaxed from parallel spins. With the full k-points, and relaxed only where that promised a gain, this state lies 1.9 meV per Mn below parallel spins. Relaxing this order promised next to no gain, so its structure is the one to which the parallel start relaxed."]}}